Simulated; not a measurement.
{"formula": "MnRhSb", "space_group": "F-43m", "property": "Bader charges", "method": {"name": "r²SCAN, with Bader's analysis of the density", "program": "our DFT code", "known_error": "In our tests on over 100 crystals, our DFT code's and VASP's mean charges of an element differed by 0.01 e in the median, and by about 0.3 e at most, in perchlorates, where our DFT code's match a calculation with all the electrons."}, "notes": ["A Bader charge is not an oxidation state: in a salt it's usually smaller, and in an alloy it also counts how the atoms share the space.", "Our own script averages the atoms' charges, and gives any maximum of the density on a bond between two like atoms of a non-metal or metalloid to those atoms.", "Electrons between the atoms, as in an electride, count as an atom's unless the density has a maximum there.", "The values leave out spin–orbit coupling.", "The remaining notes are on the crystal's structure and ground state.", "A real form can lie above another if it is made at high pressure or temperature. DFT can also misrank two forms, as r²SCAN puts rutile above anatase, and hcp Co above bcc.", "r²SCAN can give a metal moments that are too large, or that the real one lacks, and can choose the wrong order.", "r²SCAN's large moments on Mn made several metals' volumes over 5% too large in our tests."], "caution": "The crystal's structure or ground state is in some doubt; see the notes after the results.", "structure": {"cell": {"a": 6.101}, "sites": [["Mn", "4a", 0, 0, 0], ["Rh", "4c", 0.25, 0.25, 0.25], ["Sb", "4b", 0.5, 0.5, 0.5]], "relaxed_in": "r²SCAN", "starting_structure": "a measured one from the Crystallography Open Database"}, "values": {"mean_charges_e": {"Mn": 0.86, "Rh": -1.0, "Sb": 0.14}, "mean_basin_volumes_Å3": {"Mn": 12.9, "Rh": 20.4, "Sb": 23.5}}, "ground_state": {"method": "r²SCAN", "program": "our DFT code", "energy_above_hull_meV_per_atom": 27, "magnetic_order": "ferromagnetic", "kind_of_order_is_decided_in_this_method": false}, "notes_on_the_results": {"notes": ["The remaining notes are on the crystal's structure and ground state.", "The crystal lies 27 meV per atom above another structure of this formula, one built by analogy with a form of MnCoSb, in space group Fm-3m.", "The magnetic order is undecided, since the lowest states are too close to rank with confidence."]}, "run_times": {"this_property": ["Our DFT code, r²SCAN single point with Bader charges (3 atoms, 16×16×16 k-mesh, spin-polarised): 35 s on 4 vCPUs (AMD EPYC)."]}}